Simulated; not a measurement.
{"formula": "Ir2HfAl", "space_group": "P4/mmm", "property": "orbital make-up of the electronic states", "method": {"name": "r²SCAN, with Löwdin's projections of the states", "program": "our DFT code", "known_error": "In our tests on 61 crystals, our DFT code and VASP agreed within 0.05 eV on a centre and 1 point on a share nine times in ten, but another choice of orbitals often changes a share by 10 to 60% of itself, and typically moves a centre by 0.1 eV, or by 0.3 for an early metal's d and 0.7 for a metal's p."}, "notes": ["Our DFT code projects the states on free atoms' orbitals, made orthogonal by Löwdin's method, and our own script averages over energy, so counts and shares are approximate.", "A shell's centre is the mean energy of the middle 80% of its filled states, over all its element's atoms, and its marks are the means around their 10% and 90% points. Its count includes its share of the bonds, so a formally empty shell has one too.", "Energies are from the Fermi level, and states are counted down to −12 eV, or −17 for Hf 5d and Al 3p. A shell may have gaps between its marks, so its centre is a mean and needn't be a level. Weight in a distant band can pull a mark far out, and the centre too.", "Densities of states are of both spins, and are converged to about 5%, except beside narrow peaks and in dips. Those at the Fermi level are averaged over about 0.1 eV, so beside a steep edge they take in its tail.", "The rest of the states lies in shells that aren't named, such as most elements' outer s, or in no orbital, as between the atoms. Most metals' empty p shells aren't projected on, so their neighbours' counts and shares take in part of that weight.", "These states are calculated without spin–orbit coupling, which would split Hf 5d and Ir 5d."], "caution": "The crystal's structure or ground state is in some doubt; see the notes after the results.", "values": {"filled_shells": {"Ir 5d": {"electrons_per_atom": 8.0, "centre_eV": -3.3, "lower_mark_eV": -5.5, "upper_mark_eV": -1.5}, "Hf 5d": {"electrons_per_atom": 2.9, "centre_eV": -3.26, "lower_mark_eV": -5.6, "upper_mark_eV": -0.6}, "Al 3p": {"electrons_per_atom": 2.2, "centre_eV": -4.68, "lower_mark_eV": -8.2, "upper_mark_eV": -1.2}}, "states_at_the_fermi_level_per_eV_per_atom": 0.33, "mean_states_per_eV_per_atom_in_ranges_from_the_fermi_level": {"−1.5 to 0 eV": 0.44, "−0.3 to 0 eV": 0.37, "0 to 0.3 eV": 0.33, "0 to 1.5 eV": 0.45}, "shares_at_the_fermi_level_percent": {"Ir 5d": 38, "Hf 5d": 37, "Al 3p": 9, "the rest": 16}, "states_at_the_fermi_level_per_eV_per_atom_of_its_element": {"Ir 5d": 0.25, "Hf 5d": 0.49, "Al 3p": 0.12}}, "structure": {"cell": {"a": 2.993, "c": 6.842}, "sites": [["Ir", "2g", 0, 0, 0.2752], ["Hf", "1c", 0.5, 0.5, 0], ["Al", "1d", 0.5, 0.5, 0.5]], "relaxed_in": "r²SCAN", "starting_structure": "a calculated one from the Alexandria database"}, "ground_state": {"method": "r²SCAN", "program": "our DFT code", "energy_above_hull_meV_per_atom": 40, "magnetic_order": "none"}, "notes_on_the_results": {"notes": ["Within 1.5 eV of the Fermi level the density of states, per eV and atom and averaged over about 0.1 eV, is highest (0.70) at the lower end of that range. Within 1.5 eV of the Fermi level it is lowest (0.32) at +0.15 eV.", "The remaining notes are on the crystal's structure and ground state.", "The crystal lies 40 meV per atom above another structure of this formula, one from OQMD in space group I4/mmm."]}, "run_times": {"this_property": ["Our DFT code, r²SCAN single point with density of states (4 atoms, 720 k-points, 4,840-point k-mesh for the density of states): 42 s on 4 vCPUs (Intel Xeon)."]}}